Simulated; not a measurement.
{"film": "amorphous In–Ga–Zn oxide (In:Ga:Zn = 10:1:1)", "defect": "an oxygen vacancy", "series": "Oxygen vacancies in amorphous In–Ga–Zn oxide (In:Ga:Zn = 10:1:1), from site to site", "method": "Plane-wave PAW DFT in our DFT code, at the one k-point (¼, ¼, ¼) and at the film's own fixed lattice. r²SCAN found the structures, with the middle of a smooth cutoff at 330 eV in the searches and then at 540 eV. HSE06, DD-PBE0 and HISS are single points at those structures, at 510 eV. DD-PBE0 has 1/ε∞ = 0.25 of exact exchange, by the film's calculated ε∞, and HISS is a double range-separated hybrid. An even number of electrons was relaxed without spin, and then tested for a lower magnetic state in r²SCAN, but in the hybrids only at saddles with a narrow gap. \"HSE06, relaxed\" is no single point, but has each structure converged again in HSE06. At each charge DFT relaxed starting structures about the site, and for a full shell that stayed there a learned potential proposed more. The lowest form at the site was taken, which needn't be the lowest in the cell. Where hops were searched, it then settled, step by step, into any lower minimum that it reaches with its electrons kept, either over less than 0.2 eV or, if that minimum is no hop away, by a way no higher than its lowest hop. Values are for the settled form unless they say otherwise. A vacancy lies at that O site of the perfect film which is left over when all O are matched to those by the least movement, so it can move while trapped electrons stay on some of the same metals. An ionised one often settles at another site, and its main level then includes that move. Annealing, which wasn't done, would let an ionised one find lower sites and the glass close up further about it, and so raise its levels. A formation energy has the Fermi level at the conduction edge, counts O from ½O₂ and H from ½H₂ at rest, and has Kumagai and Oba's correction for a charge's images. A level (q/q′) is the Fermi level at which those charges tie. Levels are counted from the same method's conduction edge in the perfect cell, with its atoms at rest, so a negative one is in the gap and a positive one in the band. That edge is at Γ, from a 2×2×2 mesh. Electrons that spread over more than a quarter of the atoms are the band's, and give no value. Atoms' shares and charges, lengths and harmonic wavenumbers are r²SCAN's. A free energy adds the ideal gas and three modes for each atom that comes or goes, and no other change in the film's vibrations or edges. To see whether the glass itself had relaxed, each full shell's form was undone, with any missing O put back in the best of up to 25 holes. A form one hop away wasn't, and may include such a gain. It's the end of one of the lowest few hops, and others may end lower. In, Ga and Zn count as bonded to O within 2.65, 2.35 and 2.5 Å, and to H within 2.45, 2.2 and 2.25. A bond to O is broken or made if it passes that by 0.15 Å on both sides. Coordinates are in Å from the O, the vacant site, the H or the middle of two H.", "film's_making": "The film is modelled by 7 cubic, periodic and stoichiometric cells of 177 atoms, with no surface and no hydrogen of their own. A learned potential cooled each from a melt, at 30 K/ps from 1,900 to 700 K, at no pressure. Most compositions were cooled more slowly, but those like this one then tend to crystallise. 1 more of this film's cells was dropped for beginning to crystallise. r²SCAN relaxed the cells to zero pressure, though a cube keeps a shear stress of about 1 GPa, and aged them: it put a vacancy (neutral, and +2) or a proton at each O, or a hydride beside each metal atom, relaxed, undid that and relaxed again, and kept any form that was over 0.04 eV lower with no O–O or metal–metal bond. A wider search can still find lower ones. A sputtered or ALD film isn't made so, and its structure may differ.", "known_errors": "At 34 sites r²SCAN's search was repeated with twice the effort and another seed. Of their 60 forms, 49 kept their energy within 0.05 eV. Seven came out lower, by up to 0.4 eV (about 30% of r²SCAN's gap), and four higher, by up to 0.75. Forms in five compositions were relaxed again in cells eight times as large, in r²SCAN at the lower cutoff and with no new search. Some bare vacancies then gave their electrons to the band, and fell by 0.4 to 1.5 eV (30% of r²SCAN's gap or more), so the small cell can hold forms that a film wouldn't. They were all three neutral ones whose filled level lay within 0.3 eV of the conduction edge, three of 13 from there to 0.7, and seven of nine at +1 within 0.6, but none of 13 deeper forms. With electrons kept at the defect, 39 levels moved by 0.05 eV (root mean square; 4% of that gap), and 81 formation energies by 0.06, but 20 others, in which more than five atoms move over 0.5 Å, by 0.18 (15%). At the same structures, 16 r²SCAN levels differed in VASP by 0.04 eV, and 40 formation energies by 0.07 (root mean squares; 3 and 5% of the gap). From each method's conduction edge, 29 levels lay on average 0.57 eV higher in r²SCAN than in the RPA with G₀W₀'s edge, and 0.40 higher in HSE06 (19 and 14% of G₀W₀'s gap). DD-PBE0's and HISS's differed from the RPA's by 2 and 5% of it (root mean squares), though their gaps are 17% wider. Where the ionised vacancy barely stays at its site, how far it settles depends on the search. ", "lab_check": "We found no measured thermodynamic level or formation energy of this defect in an amorphous film, so those and their trends with composition are unchecked. In crystalline ZnO, each method makes the vacancy deep, with no stable +1 charge, as is observed. Its filled level's depth there was 32% (1.0 eV) less than its absorption peak's energy in HSE06, which misses our bar of 0.8 eV, and 9 to 11% less in DD-PBE0 and HISS. With no bar set, 53 neutral vacancies' filled levels in amorphous InGaZnO₄ were compared with the mean optical depths of states in two sorts of transistor, which were put down to vacancies only by comparison with DFT. On average HSE06's were 17 and 31% too shallow, DD-PBE0's 36 and 13% too deep, and HISS's within 15%. HSE06's gap of amorphous InGaZnO₄ is 21% under measured ones, and DD-PBE0's and HISS's are 8 to 9% over.", "cell": {"atoms": "In60 Ga6 Zn6 O105", "side_Å": 13.24, "film's_density_g/cm³": 6.57}, "site": "cell 3, site 150 (In2Zn), an O that was chosen at random, apart from its cell's others, but its defect then led to a lower form of the cell, in which it needn't be a typical one", "that_O_in_the_perfect_film": {"its_metals_(and_how_many_O_each_has)": "Zn at 1.98 Å (5 O), In at 2.03 Å (5 O), In at 2.04 Å (5 O)", "Bader_charge_e": -1.24, "electron's_potential_energy_over_the_mean_at_O_eV": 0.58, "atoms_within_3.5_Å_xyz": "O 0.00 0.00 0.00; Zn 0.23 -0.37 -1.93; In 0.16 -1.71 1.08; In -1.50 1.37 0.23; O 0.61 2.31 -1.44; O -0.01 2.46 1.60; O 2.43 0.07 -1.73; O -1.73 -0.82 -2.28; O -2.78 -0.05 1.27; O 0.96 -0.88 2.98; O 1.68 -2.81 0.23; O -1.09 -3.09 -0.34; O 2.60 1.49 1.49; In 0.93 1.17 3.01; O 0.95 -2.26 -2.31; In 1.60 3.03 0.32"}, "cell's_gap_eV": {"r²SCAN": 0.92, "HSE06": 1.93, "DD-PBE0": 2.61, "HISS": 2.83, "HSE06, relaxed": 1.99}, "calculated_static_permittivity_in_the_correction": 14.6, "charges": [{"charge": "+2", "starting_structures": "29, of which 5 went to another place or bonding", "film's_change": {"furthest_move": "O by 0.84 Å", "move_over_0.5_Å": "3 O and 1 In", "bonds_broken": "3 In–O and 1 Zn–O", "bonds_made": "4 In–O"}, "atoms_within_3.5_Å_xyz": "In -1.66 1.32 -0.09; Zn 0.27 -0.19 -2.13; O 0.15 1.96 -1.13; O -1.63 -0.44 -1.68; In 0.34 -2.17 1.36; O 2.29 0.07 -1.67; O -0.02 2.35 1.61; O -2.70 -0.03 1.17; O 1.02 -0.89 2.90; O -1.02 -3.04 -0.25; O 2.61 1.44 1.43; O 0.83 -2.18 -2.35; In 1.53 2.96 0.31; O 1.77 -2.86 0.05; In 0.91 1.14 3.05", "formation_energy_eV": {"r²SCAN": 1.98, "HSE06": 2.14, "DD-PBE0": 2.76, "HISS": 3.28, "HSE06, relaxed": 2.18}, "of_which_the_images'_correction_in_r²SCAN_eV": 0.3, "a_lower_form_one_hop_away": {"hop": "the vacancy moves", "barrier_in_r²SCAN_eV": 0.45, "formation_energy_eV": {"r²SCAN": 1.46, "HSE06": 1.47, "DD-PBE0": 2.08, "HISS": 2.41, "HSE06, relaxed": 1.52}}}, {"charge": "+1", "starting_structures": "3, of which 3 gave electrons to the conduction band", "no_form": "r²SCAN found none here, and the hybrids weren't tried."}, {"charge": "0", "starting_structures": "28, of which 7 gave electrons to the conduction band", "trapped_electrons": {"of_the_highest_filled_level": "In with 4 O has 20% (and gains 0.60 e), In with 5 O has 12% (and gains 0.37 e)", "closest_of_those_metals": "In–In at 3.15 Å, against 3.60 in the perfect film"}, "film's_change": {"furthest_move": "In by 0.28 Å"}, "atoms_within_3.5_Å_xyz": "In 0.08 -1.47 0.93; In -1.37 1.23 0.21; Zn 0.24 -0.36 -2.08; O 0.55 2.17 -1.33; O -1.69 -0.72 -2.06; O 2.29 0.04 -1.64; O 0.04 2.39 1.61; O -2.76 -0.07 1.26; O 1.59 -2.76 0.26; O -1.12 -3.05 -0.38; O 0.95 -0.87 3.02; O 2.63 1.48 1.50; O 0.93 -2.26 -2.33; In 0.96 1.17 3.08; In 1.62 3.05 0.35", "trapped_electrons'_Kohn–Sham_level_eV": {"r²SCAN": -0.07, "HSE06": -0.46, "DD-PBE0": -1.07, "HISS": -0.81, "HSE06, relaxed": -0.78}, "formation_energy_eV": {"r²SCAN": 3.04, "HSE06": 2.92, "DD-PBE0": 2.95, "HISS": 3.49, "HSE06, relaxed": 2.9}}], "level_(+2/0)_from_the_conduction_edge_eV": {"r²SCAN": 0.53, "HSE06": 0.39, "DD-PBE0": 0.1, "HISS": 0.11, "HSE06, relaxed": 0.36}, "that_level_with_the_lower_forms_one_hop_away_eV": {"r²SCAN": 0.79, "HSE06": 0.73, "DD-PBE0": 0.43, "HISS": 0.54, "HSE06, relaxed": 0.69}, "stable_charge_at_the_conduction_edge,_before_any_hop": {"r²SCAN": "+2", "HSE06": "+2", "DD-PBE0": "+2", "HISS": "+2", "HSE06, relaxed": "+2"}, "those_methods_agree_on_it": true, "repeats": [{"method": "Exact exchange with RPA correlation in our DFT code, on r²SCAN's orbitals, with a screening cutoff of 200 eV and at the same k-point and structures. The program warns of so coarse a mesh, but in one InGaZnO₄ cell a 2×2×2 one moved a level and two barriers by under 0.01 eV (about 1% of a barrier). The gap and the edge are G₀W₀'s, on r²SCAN, with a 2×2×2 mesh and a screening cutoff of 100 eV, and the images' correction is r²SCAN's.", "cell's_gap_eV": 2.12, "level_(+2/0)_from_the_conduction_edge_eV": 0.1}], "notes": ["Adding this defect and undoing it lowered the cell by 0.44 eV in r²SCAN, so the search began again from the lower cell, in which the chosen O may have moved, and all values are counted from that.", "At charge 0, in r²SCAN, the highest filled level lies over the conduction edge or within 0.3 eV of it, so in a larger cell the band may take its electrons.", "At charge 0, r²SCAN's search found a way under 0.2 eV high on which it gives electrons to the conduction band."], "note_on_the_runs": "A run of rough relaxations has up to four, with the time of all and the steps of the longest.", "run_times": ["rough r²SCAN relaxations of a search, in our DFT code, 51 runs (176 to 177 atoms): 38 to 691 s each on 8 vCPUs (AMD EPYC, Intel Xeon).", "relaxations with a learned potential, and not DFT, 4 runs (176 atoms): 4 to 9 s each on one shared H100.", "r²SCAN relaxation and single point, in our DFT code, 4 runs (176 to 177 atoms): 164 to 567 s each on 8 vCPUs (AMD EPYC, Intel Xeon).", "single points in HSE06, DD-PBE0, HISS, with the search for lower states, in our DFT code, 3 runs (176 to 177 atoms): 45 to 54 s each on one H100.", "HSE06 relaxation and single point, in our DFT code, 3 runs (176 to 177 atoms): 23 to 38 s each on one H100.", "rough r²SCAN relaxations of a search, in our DFT code, 3 runs (176 atoms): 134 to 622 s each on 4 vCPUs (AMD EPYC, Intel Xeon).", "the molecule O₂ in each method, in our DFT code (2 atoms): 82 s on one H200.", "r²SCAN force constants by finite differences, in our DFT code (177 atoms): 419 s on 8 vCPUs (Intel Xeon).", "single point with r²SCAN, then GW, in our DFT code (177 atoms): 48 s on one H100.", "single point with r²SCAN, then the RPA, in our DFT code, 2 runs (176 atoms): 340 s each on one H100.", "single points in r²SCAN, HSE06, DD-PBE0, HISS, with the search for lower states, in our DFT code (177 atoms): 141 s on one H100.", "single points in HSE06, with the search for lower states, in our DFT code (177 atoms): 42 s on one H100."]}